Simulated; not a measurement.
{"formula": "Pt2SbTe2", "space_group": "P6_3/mmc", "property": "Mössbauer parameters", "of": {"nucleus": "121Sb"}, "method": {"name": "r²SCAN+rVV10", "program": "dft", "known_error": "In our tests its isomer shifts missed 16 measured ones by 0.5 mm/s on average, and its quadrupole couplings missed 83 measured ones of various elements, three of them Sb's, by 10% in the median."}, "notes": ["The parameters are for atoms at rest. Velocities are for the γ ray of 37.13 keV. The coupling is eQVzz, for the ground level's tabulated quadrupole moment Q of −543 mb (Stone, IAEA, INDC(NDS)-0833, 2021).", "The isomer shift is against InSb, from the density at the nucleus by a straight line that is fitted to the measured shifts of 16 sites. In our tests that line put InSb itself at +0.47 mm/s, and not at zero. How well it ranks similar crystals hasn't been tested.", "Spin–orbit coupling is left out, which can move the gradients at and beside Pt, Sb and Te. In our tests it moved some heavy elements' by next to nothing, and Bi's in Bi₂Se₃ by over half."], "values": {"sites": {"Sb": {"isomer_shift_mm_per_s": 0.18, "quadrupole_coupling_mm_per_s": -4.69, "Vzz_1e21_V_per_m2": 10.7, "asymmetry": 0, "Vzz_axis": "along c"}}}, "structure": {"cell": {"a": 4.091, "c": 16}, "sites": [["Pt", "4e", 0, 0, 0.1608], ["Sb", "2c", "1/3", "2/3", 0.25], ["Te", "4f", "1/3", "2/3", 0.5807]], "relaxed_in": "r²SCAN+rVV10", "starting_structure": "a calculated one from the Alexandria database"}, "ground_state": {"method": "r²SCAN+rVV10", "program": "dft", "energy_above_hull_meV_per_atom": 31, "magnetic_order": "none"}, "notes_on_the_results": {"notes": ["By Löwdin's projections, Sb's valence shell holds 1.70 s and 3.26 p electrons, of which the p orbital along the axis of Vzz holds 1.02 electrons, and the two across it 1.12 each on average. These counts move charge from anions to cations, so they compare only between sites with like neighbours, and to about 0.03 electron. In our tests an imbalance of under 0.2 electron followed the gradient poorly. In a few test crystals an s electron was worth about −19 mm/s of shift, and a p electron +1."]}, "run_times": {"this_property": ["r²SCAN+rVV10 single point with electric field gradients, 2 runs (10 atoms): 12 s (1,024 k-points) and 13 s (2,000 k-points) on 16 vCPUs (AMD EPYC).", "r²SCAN+rVV10 single point (10 atoms, 576 k-points): 31 s on 4 vCPUs (AMD EPYC).", "Together these used 8.7 vCPU-minutes."]}}